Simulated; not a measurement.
{"formula": "Ba2Ca3Sn4", "space_group": "P2_1/c", "property": "Bader charges", "method": {"name": "r²SCAN, with Bader's analysis of the density", "program": "our DFT code", "known_error": "In our tests on over 100 crystals, our DFT code's and VASP's mean charges of an element differed by 0.01 e in the median, and by about 0.3 e at most, in perchlorates, where our DFT code's match a calculation with all the electrons."}, "notes": ["Sites are numbered by element in the order of the structure's list, and are given only where an element's atoms differ by 0.05 e or more.", "A Bader charge is not an oxidation state: in a salt it's usually smaller, and in an alloy it also counts how the atoms share the space.", "Our own script averages the atoms' charges, and gives any maximum of the density on a bond between two like atoms of a non-metal or metalloid to those atoms.", "Electrons between the atoms, as in an electride, count as an atom's unless the density has a maximum there.", "The values leave out spin–orbit coupling."], "structure": {"cell": {"a": 8.877, "b": 8.799, "c": 8.435, "beta": 107.73}, "sites": [["Ba", "4e", 0.3063, 0.1724, 0.4289], ["Ca", "2a", 0, 0, 0], ["Ca", "4e", 0.2501, 0.6776, 0.2511], ["Sn", "4e", 0.0028, 0.6187, 0.8802], ["Sn", "4e", 0.4218, 0.5342, 0.6245]], "relaxed_in": "r²SCAN", "starting_structure": "a calculated one from the Alexandria database"}, "values": {"mean_charges_e": {"Ba": 1.19, "Ca": 1.36, "Sn": -1.61}, "charges_of_unlike_sites_e": {"Sn1": -1.66, "Sn2": -1.57}, "mean_basin_volumes_Å3": {"Ba": 31.1, "Ca": 16.8, "Sn": 50.3}}, "ground_state": {"method": "r²SCAN", "program": "our DFT code", "energy_above_hull_meV_per_atom": 16, "magnetic_order": "none"}, "run_times": {"this_property": ["Our DFT code, r²SCAN single point with Bader charges (18 atoms, 144 k-points): 30 s on 16 vCPUs (AMD EPYC)."]}}